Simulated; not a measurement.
{"formula": "BaY2Mo4O16", "space_group": "C2/c", "property": "electric field gradients and quadrupole couplings", "method": {"name": "r²SCAN", "program": "dft", "known_error": "In our tests on 74 crystals, 83 quadrupole couplings of various elements lay typically 10% from the measured ones, and within 25% four times in five, though small ones can be far off."}, "notes": ["The gradients are for atoms at rest. Vzz is the tensor's principal value of largest size. A coupling is the size of eQVzz/h, for the isotope's tabulated quadrupole moment Q (Stone, IAEA, INDC(NDS)-0833, 2021). A site's number counts its element's sites in the structure's order.", "The remaining notes are on the crystal's structure and ground state.", "In a wide-gap oxide of Ti, V, Nb, Ta, Mo or W, the gap in r²SCAN is typically 0 to 15% below the measured edge of absorption, by our tests."], "caution": "Some of these results are doubtful; see the notes after them.", "values": {"sites": {"Ba": {"Vzz_1e21_V_per_m2": -14.8, "asymmetry": 0.58, "isotope": "137Ba", "quadrupole_coupling_size_MHz": 84.3, "highest_NQR_line_MHz": 44.4}, "Y": {"Vzz_1e21_V_per_m2": -2.65, "asymmetry": 0.62}, "Mo1": {"Vzz_1e21_V_per_m2": -1.95, "asymmetry": 0.42, "isotope": "95Mo", "quadrupole_coupling_size_MHz": 1.04, "highest_NQR_line_MHz": 0.301}, "Mo2": {"Vzz_1e21_V_per_m2": -8.34, "asymmetry": 0.71, "isotope": "95Mo", "quadrupole_coupling_size_MHz": 4.44, "highest_NQR_line_MHz": 1.23}, "O1": {"Vzz_1e21_V_per_m2": 1.5, "asymmetry": 0.24, "Vzz_axis": "at 22° to its shortest bond (to Mo)", "isotope": "17O", "quadrupole_coupling_size_MHz": 0.93, "highest_NQR_line_MHz": 0.276}, "O2": {"Vzz_1e21_V_per_m2": 2.28, "asymmetry": 0.84, "Vzz_axis": "at 22° to its shortest bond (to Mo)", "isotope": "17O", "quadrupole_coupling_size_MHz": 1.41, "highest_NQR_line_MHz": 0.383}, "O3": {"Vzz_1e21_V_per_m2": 3.85, "asymmetry": 0.32, "Vzz_axis": "towards a neighbouring Mo", "isotope": "17O", "quadrupole_coupling_size_MHz": 2.38, "highest_NQR_line_MHz": 0.701}, "O4": {"Vzz_1e21_V_per_m2": 3.45, "asymmetry": 0.04, "Vzz_axis": "towards a neighbouring Mo", "isotope": "17O", "quadrupole_coupling_size_MHz": 2.14, "highest_NQR_line_MHz": 0.641}, "O5": {"Vzz_1e21_V_per_m2": 1.72, "asymmetry": 0.98, "isotope": "17O", "quadrupole_coupling_size_MHz": 1.06, "highest_NQR_line_MHz": 0.282}, "O6": {"Vzz_1e21_V_per_m2": -3.24, "asymmetry": 0.88, "Vzz_axis": "at 80° to its shortest bond (to Mo)", "isotope": "17O", "quadrupole_coupling_size_MHz": 2.0, "highest_NQR_line_MHz": 0.541}, "O7": {"Vzz_1e21_V_per_m2": -2.94, "asymmetry": 0.92, "Vzz_axis": "at 83° to its shortest bond (to Mo)", "isotope": "17O", "quadrupole_coupling_size_MHz": 1.82, "highest_NQR_line_MHz": 0.487}, "O8": {"Vzz_1e21_V_per_m2": 3.31, "asymmetry": 0.98, "isotope": "17O", "quadrupole_coupling_size_MHz": 2.05, "highest_NQR_line_MHz": 0.544}}}, "structure": {"cell": {"a": 5.221, "b": 12.543, "c": 19.461, "beta": 91.94}, "sites": [["Ba", "4e", 0, 0.0325, 0.25], ["Y", "8f", 0.0026, 0.148, 0.4682], ["Mo", "8f", 0.0017, 0.2573, 0.8528], ["Mo", "8f", 0.013, 0.441, 0.0907], ["O", "8f", 0.1221, 0.4168, 0.3319], ["O", "8f", 0.1311, 0.1361, 0.828], ["O", "8f", 0.1601, 0.3301, 0.0439], ["O", "8f", 0.1718, 0.2387, 0.567], ["O", "8f", 0.2077, 0.3028, 0.7109], ["O", "8f", 0.229, 0.4514, 0.6024], ["O", "8f", 0.238, 0.1508, 0.1323], ["O", "8f", 0.2435, 0.0175, 0.535]], "relaxed_in": "r²SCAN", "starting_structure": "a calculated one from the Materials Project"}, "ground_state": {"method": "r²SCAN", "program": "dft", "energy_above_hull_meV_per_atom": 0, "magnetic_order": "none"}, "notes_on_the_results": {"notes": ["By Löwdin's projections, O3's p orbital along the axis of Vzz holds 1.56 electrons, and the two across it 1.68 each on average; O4's p orbital along the axis of Vzz holds 1.57 electrons, and the two across it 1.69 each on average; O8's p orbital along the axis of Vzz holds 1.56 electrons, and the two across it 1.67 each on average. These counts move charge from anions to cations, so they compare only between sites with like neighbours, and to about 0.03 electron. In our tests an imbalance of under 0.2 electron followed the gradient poorly.", "Where the asymmetry is near 1, Vzz's sign and axis say little."]}, "run_times": {"this_property": ["r²SCAN single point with electric field gradients (46 atoms, 75 k-points): 37 s on 16 vCPUs (Intel Xeon).", "r²SCAN single point (46 atoms, 75 k-points): 52 s on 16 vCPUs (Intel Xeon).", "Together these used 24 vCPU-minutes."]}}